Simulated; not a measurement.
{"formula": "LaAl3(BO3)4", "space_group": "R32", "property": "dielectric response", "method": {"name": "r²SCAN perturbation theory, at 0 K", "program": "dft", "known_error": "In our tests against measurements, in r²SCAN, electronic permittivities of main-group and closed-shell compounds were typically 4% too high (65 crystals), and static ones under 20 were 4% off (85, mostly measured at room temperature)."}, "notes": ["The indices and the reflectance, at normal incidence, hold well below the gap and above the vibrations, and the polarisability is by Clausius and Mossotti's relation. A single permittivity is a mean over directions, and the single index and the reflectance follow from the mean electronic permittivity. The principal indices are listed lowest first, and the birefringence is their spread.", "Tensors have x along a and y in the plane of a and b, and a Born tensor is that of the atom at its site's listed position, with a row for each direction of the field. An element's sites are numbered in the structure's order.", "The listed frequencies are harmonic, at Γ and transverse, with each degenerate set given once. Stability away from Γ wasn't calculated.", "The static permittivity is for a cell that keeps its shape, so it leaves out any part from a piezoelectric strain.", "The remaining notes are on the crystal's structure and ground state.", "The gap in r²SCAN is typically 20 to 30% too narrow, by our tests."], "values": {"static_permittivity": 13.1, "electronic_permittivity": 3.16, "ionic_permittivity": 9.96, "refractive_index": 1.78, "principal_refractive_indices": [1.725, 1.802, 1.802], "birefringence": 0.078, "reflectance_below_the_gap": 0.078, "electronic_polarisability_Å3_per_formula_unit": 18.6, "static_permittivity_tensor": [[10.1, 0, 0], [0, 10.1, 0], [0, 0, 19.2]], "electronic_permittivity_tensor": [[3.25, 0, 0], [0, 3.25, 0], [0, 0, 2.97]], "born_charges_e": [{"site": "La", "mean": 4.12, "tensor": [[4.18, 0, 0], [0, 4.18, 0], [0, 0, 4.0]]}, {"site": "Al", "mean": 3.24, "tensor": [[3.22, 0, 0], [0, 3.3, 0.08], [0, 0.1, 3.22]]}, {"site": "B1", "mean": 2.27, "tensor": [[2.87, 0, 0], [0, 2.87, 0], [0, 0, 1.07]]}, {"site": "B2", "mean": 2.21, "tensor": [[2.49, 0, 0], [0, 3.03, 0.27], [0, -0.03, 1.11]]}, {"site": "O1", "mean": -1.86, "tensor": [[-2.49, 0, 0], [0, -1.67, -0.1], [0, -0.03, -1.42]]}, {"site": "O2", "mean": -1.83, "tensor": [[-2.63, 0, 0], [0, -1.41, -0.26], [0, -0.2, -1.46]]}, {"site": "O3", "mean": -1.95, "tensor": [[-2.55, 0.12, -0.11], [0.13, -1.72, -0.44], [-0.08, -0.43, -1.57]]}], "infrared_active_frequencies_cm-1": [45, 107, 209, 220, 255, 261, 284, 294, 331, 332, 367, 379, 405, 412, 432, 458, 463, 467, 526, 605, 660, 661, 691, 693, 759, 777, 985, 1215, 1257, 1354, 1370], "permittivity_that_each_adds": [3.95, 1.51, 0.0, 0.01, 0.03, 0.01, 0.48, 0.01, 0.21, 0.0, 0.41, 0.41, 0.2, 0.0, 0.12, 0.47, 0.11, 0.82, 0.33, 0.01, 0.01, 0.0, 0.24, 0.02, 0.04, 0.05, 0.02, 0.23, 0.08, 0.0, 0.18], "other_optical_frequencies_cm-1": [247, 373, 552, 670, 938, 1021, 1262], "highest_polar_longitudinal_frequency_cm-1": 1472}, "structure": {"cell": {"a": 9.366, "c": 7.357}, "sites": [["La", "3a", 0, 0, 0], ["Al", "9d", 0.5567, 0, 0], ["B", "3b", 0, 0, 0.5], ["B", "9e", 0.4402, 0, 0.5], ["O", "9e", 0.589, 0, 0.5], ["O", "9e", 0.8514, 0, 0.5], ["O", "18f", 0.0345, 0.2225, 0.195]], "relaxed_in": "r²SCAN", "starting_structure": "a calculated one from the Alexandria database"}, "ground_state": {"method": "r²SCAN", "program": "dft", "energy_above_hull_meV_per_atom": 0, "magnetic_order": "none"}, "notes_on_the_results": {"notes": ["Of the 9.96 that the ions add to the mean permittivity, 3.95 comes from the vibration at 45 cm⁻¹ (kinetic energy 47% La and 42% O), 1.51 from that at 107 cm⁻¹ (55% La and 30% O) and 0.82 from that at 467 cm⁻¹ (48% Al and 45% O). The polar vibrations' mean frequency, weighted by what each adds and taken over inverse squares, is 69 cm⁻¹.", "The lowest optical vibration's kinetic energy is 47% La and 42% O, and the highest one's 72% B and 27% O."]}, "run_times": {"this_property": ["r²SCAN DFPT Γ-point phonons, permittivity and Born charges with their ground state (20 atoms, 4×4×4 k-mesh, further k-points of its own for the field's response): 26 s on 16 vCPUs (AMD EPYC)."]}}